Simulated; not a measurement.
{"formula": "C6H8ClNO3", "space_group": "P2_1/c", "property": "electric field gradients and quadrupole couplings", "method": {"name": "r²SCAN+rVV10", "program": "dft", "known_error": "In our tests on 74 crystals, 83 quadrupole couplings of various elements lay typically 10% from the measured ones, and within 25% four times in five, though small ones can be far off."}, "notes": ["The gradients are for atoms at rest. Vzz is the tensor's principal value of largest size. A coupling is the size of eQVzz/h, for the isotope's tabulated quadrupole moment Q (Stone, IAEA, INDC(NDS)-0833, 2021). A site's number counts its element's sites in the structure's order.", "Our tests had no ²H, and no ¹⁴N in a molecule. Where water or a CH₃, NH₃ or NH₄ group turns, a measured coupling is an average, and can be far smaller.", "The remaining notes are on the crystal's structure and ground state.", "In a crystal of molecules, the gap in r²SCAN+rVV10 was typically 35 to 45% narrower than by G₀W₀ in our tests."], "caution": "Some of these results are doubtful; see the notes after them.", "structure": {"cell": {"a": 6.767, "b": 8.31, "c": 14.349, "beta": 109.99}, "sites": [["C", "4e", 0.0027, 0.1028, 0.1903], ["C", "4e", 0.0594, 0.2034, 0.0459], ["C", "4e", 0.1187, 0.1015, 0.1268], ["C", "4e", 0.1702, 0.704, 0.3288], ["C", "4e", 0.1692, 0.2212, 0.9721], ["C", "4e", 0.2248, 0.6982, 0.9117], ["H", "4e", 0.0473, 0.0264, 0.2552], ["H", "4e", 0.1542, 0.6284, 0.0333], ["H", "4e", 0.2626, 0.7068, 0.2803], ["H", "4e", 0.2538, 0.024, 0.139], ["H", "4e", 0.3571, 0.6163, 0.9315], ["H", "4e", 0.3891, 0.1348, 0.9307], ["H", "4e", 0.4329, 0.1121, 0.7889], ["H", "4e", 0.4912, 0.7248, 0.1551], ["O", "4e", 0.1089, 0.1789, 0.4064], ["O", "4e", 0.3248, 0.1203, 0.9863], ["O", "4e", 0.4921, 0.1597, 0.8553], ["N", "4e", 0.1096, 0.7016, 0.9708], ["Cl", "4e", 0.3836, 0.4887, 0.1487]], "relaxed_in": "r²SCAN+rVV10", "starting_structure": "a measured one from the Crystallography Open Database"}, "values": {"sites": {"C1": {"Vzz_1e21_V_per_m2": 4.56, "asymmetry": 0.1}, "C2": {"Vzz_1e21_V_per_m2": -2.81, "asymmetry": 0.68}, "C3": {"Vzz_1e21_V_per_m2": 3.47, "asymmetry": 0.3}, "C4": {"Vzz_1e21_V_per_m2": 3.41, "asymmetry": 0.19}, "C5": {"Vzz_1e21_V_per_m2": 3.28, "asymmetry": 0.58}, "C6": {"Vzz_1e21_V_per_m2": -3.7, "asymmetry": 0.84}, "H1": {"Vzz_1e21_V_per_m2": 2.85, "asymmetry": 0.04, "isotope": "2H", "quadrupole_coupling_size_MHz": 0.197, "highest_NQR_line_MHz": 0.15}, "H2": {"Vzz_1e21_V_per_m2": 2.58, "asymmetry": 0.11, "isotope": "2H", "quadrupole_coupling_size_MHz": 0.178, "highest_NQR_line_MHz": 0.139}, "H3": {"Vzz_1e21_V_per_m2": 2.81, "asymmetry": 0.04, "isotope": "2H", "quadrupole_coupling_size_MHz": 0.194, "highest_NQR_line_MHz": 0.147}, "H4": {"Vzz_1e21_V_per_m2": 2.71, "asymmetry": 0.05, "isotope": "2H", "quadrupole_coupling_size_MHz": 0.187, "highest_NQR_line_MHz": 0.142}, "H5": {"Vzz_1e21_V_per_m2": 2.69, "asymmetry": 0.06, "isotope": "2H", "quadrupole_coupling_size_MHz": 0.186, "highest_NQR_line_MHz": 0.142}, "H6": {"Vzz_1e21_V_per_m2": 1.68, "asymmetry": 0.1, "isotope": "2H", "quadrupole_coupling_size_MHz": 0.116, "highest_NQR_line_MHz": 0.09}, "H7": {"Vzz_1e21_V_per_m2": 3.46, "asymmetry": 0.12, "isotope": "2H", "quadrupole_coupling_size_MHz": 0.239, "highest_NQR_line_MHz": 0.187}, "H8": {"Vzz_1e21_V_per_m2": 3.38, "asymmetry": 0.14, "isotope": "2H", "quadrupole_coupling_size_MHz": 0.234, "highest_NQR_line_MHz": 0.183}, "O1": {"Vzz_1e21_V_per_m2": -14.6, "asymmetry": 0.04, "isotope": "17O", "quadrupole_coupling_size_MHz": 9.05, "highest_NQR_line_MHz": 2.71}, "O2": {"Vzz_1e21_V_per_m2": 11.9, "asymmetry": 0.06, "isotope": "17O", "quadrupole_coupling_size_MHz": 7.39, "highest_NQR_line_MHz": 2.21}, "O3": {"Vzz_1e21_V_per_m2": -13.3, "asymmetry": 0.75, "isotope": "17O", "quadrupole_coupling_size_MHz": 8.21, "highest_NQR_line_MHz": 2.26}, "N": {"Vzz_1e21_V_per_m2": 1.85, "asymmetry": 0.1, "isotope": "14N", "quadrupole_coupling_size_MHz": 0.914, "highest_NQR_line_MHz": 0.707}, "Cl": {"Vzz_1e21_V_per_m2": 2.84, "asymmetry": 0.86, "Vzz_axis": "at 53° to the line to its nearest atom, an H", "isotope": "35Cl", "quadrupole_coupling_size_MHz": 5.61, "highest_NQR_line_MHz": 3.14}}}, "ground_state": {"method": "r²SCAN+rVV10", "program": "dft", "energy_above_hull_meV_per_atom": 169, "magnetic_order": "none"}, "notes_on_the_results": {"notes": ["By Löwdin's projections, Cl's p orbital along the axis of Vzz holds 1.84 electrons, and the two across it 1.92 each on average. These counts move charge from anions to cations, so they compare only between sites with like neighbours, and to about 0.03 electron. In our tests an imbalance of under 0.2 electron followed the gradient poorly.", "Where the asymmetry is near 1, Vzz's sign and axis say little.", "The remaining notes are on the crystal's structure and ground state.", "Its volume ends 6% smaller than in the measured structure from which it began. The calculation leaves out thermal and zero-point expansion."]}, "run_times": {"this_property": ["r²SCAN+rVV10 single point with electric field gradients (76 atoms, 60 k-points): 39 s on 16 vCPUs (Intel Xeon).", "r²SCAN+rVV10 single point (76 atoms, 60 k-points): 47 s on 16 vCPUs (Intel Xeon).", "Together these used 23 vCPU-minutes."]}}